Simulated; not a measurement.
{"formula": "YPdAu", "space_group": "I4mm", "property": "electric field gradients and quadrupole couplings", "method": {"name": "r²SCAN", "program": "our DFT code", "known_error": "These runs use's own PAW data, which differ from the ground state's."}, "notes": ["The gradients are for atoms at rest. Vzz is the tensor's principal value of largest size. A coupling is the size of eQVzz/h, for the isotope's tabulated quadrupole moment Q (Stone, IAEA, INDC(NDS)-0833, 2021).", "Spin–orbit coupling is left out, which can move the gradients at and beside Au. In our tests it moved some heavy elements' by next to nothing, and Bi's in Bi₂Se₃ by over half."], "caution": "Some of these results are doubtful; see the notes after them.", "values": {"sites": {"Y": {"Vzz_1e21_V_per_m2": -0.46, "asymmetry": 0.0}, "Pd": {"Vzz_1e21_V_per_m2": -4.87, "asymmetry": 0.0, "isotope": "105Pd", "quadrupole_coupling_size_MHz": 77.8, "highest_NQR_line_MHz": 23.3}, "Au": {"Vzz_1e21_V_per_m2": -14.9, "asymmetry": 0.0, "Vzz_axis": "along c (along its bonds to Pd and Y)", "isotope": "197Au", "quadrupole_coupling_size_MHz": 197, "highest_NQR_line_MHz": 98.4}}}, "structure": {"cell": {"a": 3.66, "c": 8.965}, "sites": [["Y", "2a", 0, 0, 0], ["Pd", "2a", 0, 0, 0.3373], ["Au", "2a", 0, 0, 0.6686]], "relaxed_in": "r²SCAN", "starting_structure": "a calculated one from the Alexandria database"}, "ground_state": {"method": "r²SCAN", "program": "our DFT code", "energy_above_hull_meV_per_atom": 39, "magnetic_order": "none"}, "notes_on_the_results": {"notes": ["By Löwdin's projections in our DFT code, Au's d orbitals hold 9.64 electrons, and dxy + dx²−y² − (dxz + dyz)/2 − dz² is +0.02, with z along the axis of Vzz. These counts move charge from anions to cations, so they compare only between sites with like neighbours, and to about 0.03 electron. A positive imbalance makes Vzz more positive, but uneven p orbitals, which aren't counted, often outweigh it.", "The gradient at Pd is what is left of large parts that cancel. In our repeats of gradients over 0.3 × 10²¹ V/m² that passed our other checks, our DFT code's and VASP's sizes differed by over a quarter at 3 of 36 sites of Pd.", "The gradient at Au is less sure than the known error says. Those of linear gold(I) were 11 to 38% too small, and those of square-planar gold(III) up to 1.9 mm/s off, most of all where the measured one is near zero.", "At Y and Pd, a coarser mesh of k-points may change the gradient by up to a quarter, or by 0.04 × 10²¹ V/m² where it is small."]}, "run_times": {"this_property": ["Our DFT code, r²SCAN single point with electric field gradients (3 atoms, 18,432 k-points): 79 s on 4 vCPUs (Intel Xeon).", "Our DFT code, r²SCAN single point with electric field gradients on a coarser k-mesh as a check (3 atoms, 6,561 k-points): 2.0 min on 4 vCPUs (Intel Xeon).", "Our DFT code, r²SCAN single point (3 atoms, 3,888 k-points): 16 s on 4 vCPUs (AMD EPYC).", "Together these used 14 vCPU-minutes."]}}